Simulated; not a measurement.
{"formula": "Ca6PdZn2", "space_group": "Immm", "property": "plasma frequency and Fermi velocity", "method": {"name": "r²SCAN", "program": "The DFT code and BoltzTraP2 26.3.1", "known_error": "In our tests on 28 metals, its plasma frequencies missed the measured ones by 13% in the median and were mostly too high, most of all in the magnets Fe and FeSn, at 1.7 and 2.6 times the measured."}, "notes": ["BoltzTraP2 interpolated the bands from 3736 irreducible k-points. The sums over the Fermi surface are at 300 K, without spin–orbit coupling. The plasma frequency is Drude's, unscreened. All electrons are taken to have one mean free path λ, which isn't calculated. Correlations that make electrons heavier are left out.", "These are the figures of the magnetic order that is given, and can change much with that order."], "caution": "The crystal's structure or ground state is in some doubt; see the notes after the results.", "values": {"plasma_frequency_eV": 2.36, "rms_fermi_velocity_1e5_m_per_s": 2.8, "resistivity_times_mean_free_path_1e-16_ohm_m2": 27.9, "lowest_plasma_frequency_eV": 2.13, "highest_plasma_frequency_eV": 2.64, "resistivity_times_mean_free_path_along_best_axis_1e-16_ohm_m2": 25.9, "resistivity_times_mean_free_path_along_worst_axis_1e-16_ohm_m2": 30.1, "spin_polarisation_of_current_percent": -5}, "structure": {"cell": {"a": 10.151, "b": 10.166, "c": 10.413}, "sites": [["Ca", "8l", 0, 0.1815, 0.2681], ["Ca", "8m", 0.3114, 0, 0.3366], ["Ca", "8n", 0.2574, 0.1682, 0], ["Pd", "2a", 0, 0, 0], ["Pd", "2c", 0.5, 0.5, 0], ["Zn", "4g", 0, 0.3154, 0], ["Zn", "4j", 0.5, 0, 0.1157]], "relaxed_in": "r²SCAN", "starting_structure": "a calculated one from the Alexandria database"}, "ground_state": {"method": "r²SCAN", "program": "dft", "energy_above_hull_meV_per_atom": 83, "magnetic_order": "ferromagnetic", "kind_of_order_is_decided_in_this_method": false}, "notes_on_the_results": {"notes": ["The plasma frequency is 2.64 eV along b, 2.29 along c and 2.13 along a, with a root mean square of 2.36.", "The resistivity times λ is 25.9 × 10⁻¹⁶ Ω m² along b, 28.0 along c and 30.1 along a, with a harmonic mean of 27.9.", "The mean plasma frequency is 1.63 eV for the majority spin and 1.71 eV for the minority spin, which add in squares. In these sums the two spins have 0.38 and 0.43 states per eV and atom, with root-mean-square velocities of 2.82 and 2.78 × 10⁵ m/s. With one relaxation time, the current's spin polarisation is 5%, in favour of the minority spin.", "The remaining notes are on the crystal's structure and ground state.", "The magnetic order is undecided, since no order with opposed spins was tried. DFT often gives a metal weak moments that the real one lacks, so this one's may not be real."]}, "run_times": {"this_property": ["r²SCAN single point with band energies, 17 runs (18 atoms, 192 k-points, spin-polarised): from 68 s (bands at 89 k-points) to 7.8 min (bands at 623 k-points) on 16 vCPUs, summing to 61 min.", "BoltzTraP2, band interpolation and Boltzmann transport, 5 runs (18 atoms, 20 bands): from 5 s (89 irreducible k-points) to 13 s (1,245 irreducible k-points) on 4 vCPUs (Intel Xeon), summing to 38 s.", "BoltzTraP2, band interpolation and Boltzmann transport (18 atoms, 20 bands, 3,736 irreducible k-points): 55 s on 32 vCPUs (AMD EPYC).", "Together these used 17 vCPU-hours."]}}